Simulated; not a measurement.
{"series": "the O 1s line of O that is bonded to two Mo and one Si at an interface, from that of the amorphous SiO₂ there, by the stack", "what_changes": "the stack, and the atom's own place and strain", "about": "These values are gathered from the members' own records, and the series may have further members that aren't given here. A pair of members is compared in the methods that have both. The methods disagree on it if two put it in opposite orders, each by more than any stated margin, and it's otherwise too close to tell if one is within that margin. Signs are counted likewise. A percentage is null where the mean size is within the margin. Agreement between methods doesn't show that they're right.", "quantities": [{"quantity": "its shift, in eV", "methods_and_checks": ["XPS binding energies by ΔSCF in VASP 6.6.1, with plane waves to 420 eV and PAW potentials, in the meta-GGA r²SCAN, the meta-GGA LAK and the GGA PBEsol, each self-consistent. A binding energy is the total energy with one core electron taken from one atom, less the ground state's, with the atoms held. The valence electrons relax about the hole. The hole is spherical and has no spin, and the other core electrons are frozen, so there are no multiplets, spin–orbit splittings, satellites or widths. The structures were relaxed beforehand in our DFT code's r²SCAN. The runs have the one k-point (¼, ¼, 0), 0.2 eV of Gaussian smearing and no spin. The electron goes to the Fermi level, so the cell stays neutral. The hole's periodic images are removed by this study's own model of a Gaussian charge between grounded plates, with the oxide's calculated optical permittivity. The metal's electrons screen the hole, partly on its own atom, whose gain is counted in the bands within about 1 eV of the Fermi level. Holes are made only in the metal and within about 5.5 Å of it, since in so small a cell a further one and its images can pull the oxide's conduction band down to the Fermi level. Each binding energy is calculated as a difference from the same line in a gas, and put on an absolute scale by the measured O 1s at 539.9 eV in H₂O (as given in Huang, J. Chem. Theory Comput., 20, 7990, 2024). A shift uses no measured value. Against measurements, this study's HSE06 values (r²SCAN's at metals) were off on average by 0.32 eV (28.4%) in 55 shifts of atoms at interfaces or defects (with the right sign in 50 of the 51 of 0.3 eV or more), 0.33 eV (12.1%) in 16 shifts between layers (with the right sign in 16 of the 16 of 0.3 eV or more) and 0.42 eV (42% of a typical shift of 1 eV) in 38 lines counted from another element's or from a metal's Fermi level. Our marks are 25% with nine right signs in ten for each of the first two groups, and 0.5 eV for the third. By those, the first misses. Without GeO₂'s values, whose miss led us to change Ge's PAW file, the first group was 0.29 eV (26.6%) off, and the first misses. 49 more measured values have no calculated one. A measured peak's assignment to a bonding is itself often inferred, and some were measured on another shell, as Ga's and Ge's 3d. Of the shifts in the first two groups, O's 12 were 0.50 eV (32.1%) off. As a test of the frozen core, HSE06's shifts between gas molecules were set against all-electron ΔSCF in PySCF: O 1s was, on average over 15 shifts, 0.02 eV (1%) off. Each value is one atom's, in one small model, and atoms of one bonding differ by a few tenths of an eV in a glass. The core is frozen but for the hole."], "members": [{"member": "O122 in a stack of amorphous SiO₂ between Mo(110) electrodes with 1.8 more O per nm², 1.6 Å into the amorphous SiO₂ from the electrode's outer plane at interface 2", "note": "At a gate the oxide's mean line has the screening of up to three holes, which the metal screens unevenly, so it's uncertain by a few tenths of an eV.", "r²SCAN": -1.27, "LAK": -1.37, "PBEsol": -1.14}, {"member": "O183 in a stack of amorphous SiO₂ between Mo(110) electrodes with 1.8 more O per nm², 1.7 Å into the amorphous SiO₂ from the electrode's outer plane at interface 1", "note": "At a gate the oxide's mean line has the screening of up to three holes, which the metal screens unevenly, so it's uncertain by a few tenths of an eV.", "r²SCAN": -1.94, "LAK": -2.06, "PBEsol": -1.72}], "agreement": {"margin": 0.1, "all methods": {"on_each_member's_sign": {"agree": 2, "disagree": 0}, "on_each_pair's_order": {"agree": 1, "disagree": 0}}, "LAK against r²SCAN": {"on_each_member's_sign": {"agree": 2, "disagree": 0}, "on_each_pair's_order": {"agree": 1, "disagree": 0}, "mean_difference": -0.11, "mean_absolute_difference_as_percent_of_the_mean_size": 6.9, "mean_absolute_difference_in_changes_between_members_as_percent_of_their_mean_size": 3.0}, "PBEsol against r²SCAN": {"on_each_member's_sign": {"agree": 2, "disagree": 0}, "on_each_pair's_order": {"agree": 1, "disagree": 0}, "mean_difference": 0.175, "mean_absolute_difference_as_percent_of_the_mean_size": 10.9, "mean_absolute_difference_in_changes_between_members_as_percent_of_their_mean_size": 13.4}}}]}